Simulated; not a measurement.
{"formula": "K6Au2ICl3", "space_group": "C2/m", "property": "Mössbauer parameters", "of": {"nucleus": "197Au"}, "method": {"name": "r²SCAN+rVV10", "program": "dft", "known_error": "Those of linear gold(I) were 11 to 38% too small, and those of square-planar gold(III) up to 1.9 mm/s off, most of all where the measured one is near zero."}, "notes": ["Spin–orbit coupling is left out, which can move the gradients at and beside Au and I. In our tests it moved some heavy elements' by next to nothing, and Bi's in Bi₂Se₃ by over half.", "The line was fitted to shifts from −1.47 to +2.45 mm/s, so one outside that range may be further off.", "The remaining notes are on the crystal's structure and ground state.", "In our tests on compounds of Rh, Ir, Pd, Pt or Au with oxygen or a halogen, the gap in r²SCAN+rVV10 was typically 30 to 50% narrower than HSE06's, which may itself be too wide."], "values": {"sites": {"Au": {"isomer_shift_mm_per_s": null, "quadrupole_splitting_mm_per_s": 0.44, "Vzz_1e21_V_per_m2": 4.14, "asymmetry": 0.23, "Vzz_axis": "at 49° to its shortest bond (to K)"}}}, "structure": {"cell": {"a": 20.103, "b": 4.547, "c": 9.241, "beta": 104.91}, "sites": [["K", "4i", 0.1629, 0, 0.5952], ["K", "4i", 0.1745, 0, 0.0798], ["K", "4i", 0.4973, 0, 0.2704], ["Au", "4i", 0.3311, 0, 0.6599], ["I", "2a", 0, 0, 0], ["Cl", "2c", 0, 0, 0.5], ["Cl", "4i", 0.3345, 0, 0.1656]], "relaxed_in": "r²SCAN+rVV10", "starting_structure": "a calculated one from the Alexandria database"}, "ground_state": {"method": "r²SCAN+rVV10", "program": "dft", "energy_above_hull_meV_per_atom": 59, "magnetic_order": "none"}, "notes_on_the_results": {"notes": ["The parameters are for atoms at rest. Velocities are for the γ ray of 77.3 keV. The splitting has the sign of eQVzz, for the ground level's tabulated quadrupole moment Q of +547 mb (Stone, IAEA, INDC(NDS)-0833, 2021).", "At Au the isomer shift comes out as +8.56 mm/s.", "By Löwdin's projections in the DFT code, Au's d orbitals hold 9.96 electrons, and dxy + dx²−y² − (dxz + dyz)/2 − dz² is 0.00, with z along the axis of Vzz. These counts move charge from anions to cations, so they compare only between sites with like neighbours, and to about 0.03 electron. A positive imbalance makes Vzz more positive, but uneven p orbitals, which aren't counted, often outweigh it.", "The isomer shift is against a source in Pt, from the density at the nucleus by a straight line that is fitted to the measured shifts of 12 sites. It misses those by nearly a fifth of their range, so the shift isn't given as a value."]}, "run_times": {"this_property": ["r²SCAN+rVV10 single point with electric field gradients (12 atoms, 96 k-points): 18 s on 4 vCPUs (Intel Xeon).", "r²SCAN+rVV10 single point (12 atoms, 96 k-points): 22 s on 16 vCPUs (Intel Xeon).", "Together these used 7.1 vCPU-minutes."]}}